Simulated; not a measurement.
{"formula": "Na4Mg3H10", "space_group": "I4/mmm", "property": "orbital make-up of the electronic states", "method": {"name": "r²SCAN, with Löwdin's projections of the states", "program": "our DFT code", "known_error": "In our tests on 61 crystals, our DFT code and VASP agreed within 0.05 eV on a centre and 1 point on a share nine times in ten, but another choice of orbitals often changes a share by 10 to 60% of itself, and typically moves a centre by 0.1 eV, or by 0.3 for an early metal's d and 0.7 for a metal's p."}, "notes": ["Our DFT code projects the states on free atoms' orbitals, made orthogonal by Löwdin's method, and our own script averages over energy, so counts and shares are approximate.", "A shell's centre is the mean energy of the middle 80% of its filled states, over all its element's atoms, and its marks are the means around their 10% and 90% points. Its count includes its share of the bonds, so a formally empty shell has one too.", "Energies are from the valence-band top, and states are counted down to −12 eV. A shell may have gaps between its marks, so its centre is a mean and needn't be a level. Weight in a distant band can pull a mark far out, and the centre too.", "The shares of the highest filled and the lowest empty state are means over any states that are degenerate with them. Those within 0.3 eV can differ, since a flatter band nearby can outweigh that state.", "The remaining notes are on the crystal's structure and ground state.", "The gap in r²SCAN is typically 20 to 30% too narrow, by our tests."], "caution": "Some of these results are doubtful; see the notes after them.", "values": {"filled_shells": {"H 1s": {"electrons_per_atom": 1.7, "centre_eV": -2.07, "lower_mark_eV": -4.5, "upper_mark_eV": -0.5}}, "shares_within_0.3_eV_of_the_valence_band_top_percent": {"H 1s": 97, "the rest": 3}, "shares_within_0.3_eV_of_the_conduction_band_bottom_percent": {"H 1s": 3, "the rest": 97}, "shares_of_the_highest_filled_state_percent": {"H 1s": 98, "the rest": 2}, "shares_of_the_lowest_empty_state_percent": {"the rest": 100}}, "structure": {"cell": {"a": 3.81, "c": 27.282}, "sites": [["Na", "4e", 0, 0, 0.2951], ["Na", "4e", 0, 0, 0.4303], ["Mg", "2a", 0, 0, 0], ["Mg", "4e", 0, 0, 0.1413], ["H", "4c", 0, 0.5, 0], ["H", "4e", 0, 0, 0.0704], ["H", "4e", 0, 0, 0.2129], ["H", "8g", 0, 0.5, 0.1402]], "relaxed_in": "r²SCAN", "starting_structure": "a calculated one from the Alexandria database"}, "ground_state": {"method": "r²SCAN", "program": "our DFT code", "energy_above_hull_meV_per_atom": 17, "magnetic_order": "none"}, "notes_on_the_results": {"notes": ["The rest of the states lies in shells that aren't named, such as most elements' outer s, or in no orbital, as between the atoms. At the conduction-band bottom it is so large that the named shells are a poor description. Most metals' empty p shells aren't projected on, so their neighbours' counts and shares take in part of that weight."]}, "run_times": {"this_property": ["Our DFT code, r²SCAN single point with density of states (17 atoms, 7×7×7 k-mesh, 15×15×15 k-mesh for the density of states): 12 s on 16 vCPUs (AMD EPYC)."]}}